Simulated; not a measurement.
{"formula": "CeAmV2O8", "space_group": "I-4m2", "property": "band gap", "method": {"name": "HSE06, without phonons or spin–orbit coupling", "program": "our DFT code", "known_error": "We have no test on such magnets, and in our tests on four magnetic dioxides of actinides HSE06 missed the measured gap by 0.3 eV on average."}, "notes": ["With americium this gap may depend on the code: in our one test, of its diiodide, VASP's was 0.4 eV narrower than our DFT code's.", "HSE06 with spin–orbit coupling isn't set up here for magnets.", "Spin–orbit coupling, which is left out, splits a partly filled f shell, and may change this gap markedly.", "The remaining notes are on the crystal's structure and ground state.", "Nearly all the compounds of Am from which the hull is built are copies of like elements' compounds, so a missing competing phase is likelier than usual.", "A partly filled 5f shell has several states in r²SCAN, and a calculation can end in one that is up to 0.1 eV per atom above the lowest, with another gap and another ranking of the magnetic orders. In our tests against measurement, r²SCAN bound trivalent americium too weakly, by about 0.8 eV for each Am atom, and tetravalent by 0.4. So it can make americium divalent where it really isn't.", "The ground state's moments on americium are the spins alone, without the orbital moments that spin–orbit coupling brings. In trivalent americium, the usual kind, the orbital moment cancels the spin, so americium may really have no moment.", "r²SCAN+U can choose the wrong magnetic order, or give one to a crystal that really has none."], "caution": "Some of these results are doubtful; see the notes after them.", "structure": {"cell": {"a": 7.346, "c": 6.464}, "sites": [["Ce", "2a", 0, 0, 0], ["Am", "2c", 0, 0.5, 0.25], ["V", "2b", 0, 0, 0.5], ["V", "2d", 0, 0.5, 0.75], ["O", "8i", 0.18, 0, 0.6689], ["O", "8i", 0.3205, 0, 0.0812]], "relaxed_in": "r²SCAN+U (U = 1 eV on Ce and 1 eV on V)", "starting_structure": "a guess, made by putting other elements into another crystal's structure, with its cell estimated from like compounds, by learned potentials and a fit to DFT's volumes"}, "values": {"band_gap_eV": 1.75, "gap_type": "direct", "valence_top_at": "Γ", "conduction_bottom_at": "Γ", "least_direct_gap_eV": 1.75, "band_gap_with_spin_orbit_eV": null, "sizes_of_the_largest_moments_within_atomic_spheres_μB": {"Am": 5.49, "Ce": 0.94}}, "ground_state": {"method": "r²SCAN+U", "program": "our DFT code", "energy_above_hull_meV_per_atom": 0, "band_gap_eV": 0.0, "band_gap_with_spin_orbit_eV": 0.0, "magnetic_order": "ferromagnetic", "kind_of_order_is_decided_in_this_method": false}, "notes_on_the_results": {"notes": ["Both edges belong to the majority spin.", "HSE06's state is the lower of two that were found with the d or f orbitals filled differently, by 13 meV per atom.", "The structure was relaxed as a metal's, since r²SCAN+U leaves it no gap.", "The remaining notes are on the crystal's structure and ground state.", "The magnetic order is undecided, since the lowest states are too close to rank with confidence.", "In its magnetic order, a distortion strains the crystal by up to 0.5% and shifts atoms by up to 0.01 Å, which is averaged out in the structure that is given.", "The ground state's Fermi level lies about 0.1 eV above a gap of about 0.4 eV, with 1 electron between them for every 12 atoms, and about 0.1 eV below a gap of about 0.4 eV, with 1 hole between them for every 12 atoms. r²SCAN puts the filled 5f levels of americium too high and the empty ones too low, which can close a gap, and then makes its magnetic order unreliable.", "The crystal comes out as a metal with its U, which suits insulators: a U favours moments, and an order of charges or orbitals that would open a gap can be missed."]}, "run_times": {"this_property": ["Our DFT code, HSE06 single point with band energies, with its SCF unconverged (12 atoms, 100 k-points, bands at 4 k-points, spin-polarised): 55 s on 16 vCPUs (AMD EPYC).", "Our DFT code, HSE06 single point with band energies, 3 runs (12 atoms, 100 k-points, spin-polarised): from 6.0 min to 15 min (both of those: bands at 4 k-points) on 16 vCPUs (Intel Xeon), summing to 28 min.", "Our DFT code, PBEsol+U single point, with its SCF unconverged (12 atoms, 16 k-points, spin-polarised): 34 s on 4 vCPUs (Intel Xeon).", "Our DFT code, PBEsol+U single point, 2 runs (12 atoms, 16 k-points, spin-polarised): 7 s to 2.0 min each on 4 vCPUs (Intel Xeon).", "Our DFT code, PBEsol+U search for the lowest filling of the orbitals (12 atoms, 16 k-points, spin-polarised, light settings): 1.7 min on 4 vCPUs (Intel Xeon).", "Together these used 8.0 vCPU-hours."]}}